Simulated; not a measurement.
{"formula": "LuIr2", "space_group": "Fd-3m", "property": "relaxed structure and ground state", "method": {"name": "LDA", "program": "dft", "in_general": "The crystal is relaxed with density functional theory in a plane-wave PAW code, using LDA, the local density approximation, with spin. DFT starts from a learned potential's guess (PET-MAD or PET-OMat) where that lies near the starting structure, and from the starting structure too where the guess goes far. A few collinear magnetic orders are tried wherever a moment survives, and the relaxation keeps the starting symmetry unless such an order lowers it. All this is at 0 K, for perfectly ordered crystals, without zero-point energy, spin–orbit coupling, a Hubbard U or long-range dispersion forces.", "caveats": ["Its PAW files were made for PBE, and in tests two programs' LDA formation energies typically differed by 0.01 eV per atom, and by 0.02 in oxides."]}, "structure": {"origin_choice": 2, "cell": {"a": 7.373}, "sites": [["Lu", "8a", 0.125, 0.125, 0.125], ["Ir", "16d", 0.5, 0.5, 0.5]], "relaxed_in": "LDA", "starting_structure": "a measured one from the Crystallography Open Database", "before_relaxation": {"space_group": "Fd-3m", "origin_choice": 2, "cell": {"a": 7.453}, "sites": [["Lu", "8a", 0.125, 0.125, 0.125], ["Ir", "16d", 0.5, 0.5, 0.5]]}}, "values": {"volume_Å3_per_atom": 16.7, "density_g_per_cm3": 18.54, "formation_energy_eV_per_atom": -0.797, "band_gap_eV": 0.0, "magnetic_order": "none"}, "measured": ["Measured at an unlisted temperature: a = 7.453 Å (Takano et al., Solid State Communications 61, 611, 1987; COD 1522985). The relaxed volume is 3.2% smaller."], "notes_on_the_results": {"notes": ["Relaxed LuIr₂: space group Fd-3m, 6 atoms in the primitive cell, 16.70 Å³ per atom, 18.54 g/cm³", "Neighbours: Lu has 12 Ir at 3.06 Å and 4 Lu at 3.19 Å. Ir has 6 Ir at 2.61 Å and 6 Lu at 3.06 Å [icosahedron].", "Formation energy: −0.797 eV per atom, from hcp Lu (space group P6_3/mmc) and fcc Ir (space group Fm-3m).", "Magnetism: no moments. No lower state came from starting with parallel spins.", "Band gap (LDA): none, so it is a metal. The density of states at the Fermi level, averaged over about 0.1 eV, is 0.55 per eV per atom."]}, "run_times": {"this_calculation": ["LDA single point, 5 runs (6 atoms): from 3 s (5×5×5 k-mesh, spin-polarised) to 4 s (1,024 k-points) on 4 vCPUs (AMD EPYC), summing to 16 s.", "LDA relaxation (6 atoms, 7×7×7 k-mesh, 5 steps): 4 s on 4 vCPUs (AMD EPYC).", "LDA single point with band energies (6 atoms, 432 k-points, bands at 96 k-points): 5 s on 4 vCPUs (AMD EPYC).", "Together these used 1.7 vCPU-minutes."]}}